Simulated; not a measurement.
{"formula": "CuInHfS3", "space_group": "Cmcm", "property": "large polarons", "method": {"name": "r²SCAN, by Fröhlich's model and Feynman's solution of it, from the band masses, the Born charges and the vibrations at Γ", "program": "dft", "known_error": "In our tests on six simple semiconductors and halides, the electrons' coupling lay within 20% of the value that follows from measurements in five (listed by Devreese, arXiv:cond-mat/0004497) and was half of it in CuCl (whose measured phonon we took from memory), and holes, edges of d or f bands and compounds of Pb, Bi or Po weren't tested."}, "notes": ["Spin–orbit coupling is left out. Where an edge is made of the levels of In or Hf, other than s levels, it can change that carrier's mass severalfold, and the other values change with the mass.", "Masses are in electron masses, at the polar phonons' energy from each band edge, and α is the Fröhlich coupling. The model leaves out short-range forces, which can trap a carrier whatever its α.", "Here k is in the reciprocal vectors of the cell that is given.", "The remaining notes are on the crystal's structure and ground state.", "r²SCAN puts Cu's and Ag's filled d levels too high, so such a compound's gap is typically 0.6 to 1.1 eV too narrow, and can close."], "caution": "Some of these results are doubtful; see the notes after them.", "values": {"electron_frohlich_coupling": null, "electron_polaron_binding_meV": null, "electron_polaron_mass_m_e": null, "hole_frohlich_coupling": null, "hole_polaron_binding_meV": null, "hole_polaron_mass_m_e": null, "mean_longitudinal_polar_phonon_meV": null}, "structure": {"cell": {"a": 3.681, "b": 14.044, "c": 9.741}, "sites": [["Cu", "4c", 0, 0.4585, 0.25], ["In", "4c", 0, 0.7368, 0.25], ["Hf", "4a", 0, 0, 0], ["S", "4c", 0, 0.0606, 0.25], ["S", "8f", 0, 0.377, 0.0483]], "relaxed_in": "r²SCAN", "starting_structure": "a calculated one from the Alexandria database"}, "ground_state": {"method": "r²SCAN", "program": "dft", "energy_above_hull_meV_per_atom": 41, "magnetic_order": "none"}, "notes_on_the_results": {"notes": ["A polar vibration is so soft that the coupling depends on small errors in the forces. The lowest polar one lies at 18 cm⁻¹, and its kinetic energy is 74% In and 17% Hf. Adding (2.5 meV)² to the square of each vibration's energy changes the coupling by more than our limit of 8%.", "ε∞ is 10.16 and ε₀ is 61.9, and 1/ε∞ − 1/ε₀, as a mean over directions, is 0.0818. The longitudinal polar modes that screen most lie between 9 and 38 meV. One mean stands for them only roughly. Of all this, only ε∞ counts as a value.", "Electrons, at Γ: the conductivity mass is 0.58, and α uses ⟨√m⟩² = 0.70. Summed over the polar modes, α is 1.88, and with a mean phonon of 21 meV the length √(ħ/2mω) is 16.3 Å. The polaron is bound by 39.7 meV, and its mass is 0.90. With the band's anisotropy, the coupling is taken to add to the polaron's mass as α = 2.26 would in a round band. By direction and band, the masses run from about 0.29 to 2.1 or more, so one mass stands for them only roughly. None of these numbers for the electrons counts as a value, since they rest on that soft vibration.", "Holes, at Γ: the conductivity mass is 0.40, and α uses ⟨√m⟩² = 0.45. Summed over the polar modes, α is 1.48, and with a mean phonon of 21 meV the length √(ħ/2mω) is 19.9 Å. The polaron is bound by 32.1 meV, and its mass is 0.55. With the band's anisotropy, the coupling is taken to add to the polaron's mass as α = 1.76 would in a round band. By direction and band, the masses run from about 0.21 to 1.1 or more, so one mass stands for them only roughly. None of these numbers for the holes counts as a value, since they rest on that soft vibration, and since in r²SCAN another valley at a point near k = (0.08, 1, 0), or a flat stretch of the band, lies within 0.05 eV of their edge, and the model leaves that out.", "The lowest vibration at Γ, at 18 cm⁻¹, is too near zero to tell whether the crystal would distort.", "With so narrow a calculated gap, ε∞ and a light band's mass can be far off, and the polarons' values with them."]}, "run_times": {"this_property": ["r²SCAN DFPT Γ-point phonons, permittivity and Born charges with their ground state (12 atoms, 120 k-points, further k-points of its own for the field's response): 78 s on 16 vCPUs (AMD EPYC).", "r²SCAN DFPT Γ-point phonons with their ground state (12 atoms, 432 k-points): 2.0 min on 16 vCPUs (AMD EPYC).", "r²SCAN single point with band energies (12 atoms, 120 k-points, bands at 56 k-points): 13 s on 16 vCPUs (AMD EPYC).", "r²SCAN single point with band energies, 4 runs (12 atoms, 120 k-points): from 15 s (bands at 13 k-points) to 17 s (bands at 18 k-points) on 4 vCPUs (AMD EPYC), summing to 63 s.", "Together these used 61 vCPU-minutes."]}}